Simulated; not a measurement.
{"formula": "Ba2CaS3", "space_group": "Immm", "property": "core-level shift in X-ray photoemission", "of": {"line": "Ba 3d", "reference": "barium, in space group 229"}, "method": {"name": "r²SCAN without spin–orbit coupling, with a core electron taken out of one atom in a supercell of 48 atoms, and the valence electrons relaxed (ΔSCF). Our own script subtracts the reference crystal's result", "program": "VASP 6.6.1, with our DFT code and pydefect 0.10.1 for a charged supercell's images", "known_error": "In our tests on 31 lines of mostly covalent crystals with a gap and no oxygen or halogen, it missed the measured shifts by 0.3 eV on average, usually too high, and by about 0.9 in diamond, AlN and ZnS, while in ionic oxides most shifts were about 1 eV too high."}, "notes": ["The hole leaves the supercell charged. The screening part includes a correction of +0.40 eV for its periodic images, with the electrons' permittivity of 4.5 that our DFT code gives in r²SCAN.", "Counted from the valence band's top, as the known error's measurements of such crystals are too, a shift tells as much of that top as of the atom's charge. Counted from the Fermi level, as most spectra are, the line would lie higher by up to that top's real distance from the conduction band. The top is r²SCAN's, whose error differs between kinds of state, so a small shift between two crystals with unlike tops may be the functional's.", "A positive shift is a higher binding energy than the reference's. The initial-state part is from the level's depth in the ground state, and the screening part is positive where the hole is screened less well than in the reference. Satellites, vibrations and surfaces are left out.", "The level's depth is from the crystal's own cell, and the screening part from two runs of the supercell with the same settings, with the hole and without. There the hole's atom is a species of its own, and the others may have softer PAW files.", "The reference was calculated at its measured structure.", "The remaining notes are on the crystal's structure and ground state.", "The gap in r²SCAN+rVV10 is typically 20 to 30% too narrow, by our tests."], "values": {"binding_energy_from_the_valence_band_top_eV": 778.51, "binding_energy_shift_eV": -1.99, "initial_state_part_eV": -3.5, "screening_part_eV": 1.51, "counted_from": "the valence band's top", "reference_counted_from": "the Fermi level"}, "structure": {"cell": {"a": 4.321, "b": 6.219, "c": 13.119}, "sites": [["Ba", "4i", 0, 0, 0.3318], ["Ca", "2a", 0, 0, 0], ["S", "2d", 0.5, 0, 0.5], ["S", "4j", 0.5, 0, 0.1497]], "relaxed_in": "r²SCAN+rVV10", "starting_structure": "a calculated one from the Alexandria database"}, "ground_state": {"method": "r²SCAN+rVV10", "program": "our DFT code", "energy_above_hull_meV_per_atom": 62, "magnetic_order": "none"}, "run_times": {"this_property": ["Our DFT code, r²SCAN DFPT permittivity and Born charges with their ground state (6 atoms, 120 k-points, further k-points of its own for the field's response): 7 s on 16 vCPUs (AMD EPYC).", "pydefect, image-charge correction: 2 s on 4 vCPUs (AMD EPYC).", "Its runs, timed or not, include those on its reference."]}}